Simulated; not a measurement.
{"formula": "Na2IrBr6", "space_group": "P-31m", "property": "relaxed structure and formation energy", "method": {"name": "r²SCAN+rVV10", "program": "Our DFT code, and our DFT code for spin–orbit coupling, in r²SCAN's locally collinear form", "known_error": "On layered crystals in our tests, it missed measured formation enthalpies by 0.08 eV per atom and volumes by 1.9% on average. Its competing phases and elements may have used any of our builds. Put on one zero, their energies agreed within 0.13 meV per atom in nine of ten, but about one magnetic run in fifty ended in another state."}, "notes": ["A learned potential took the relaxation's first steps, and DFT finished it. No distortion of lower symmetry was looked for, except any that an order of spins or orbitals brings, so the crystal may be unstable against one.", "The values with spin–orbit coupling rest on a further run, with no atom moved and the spins started along c. All the others leave it out. In our tests on six compounds, our DFT code and VASP differed by 0.01 eV per atom on average in the coupling's effect on the formation energy.", "The hull is built from a list of measured and predicted phases of these elements, in the same method. Most of those were relaxed by a learned potential and then loosely by DFT, which in a few left the potential's cell as it was.", "In our tests the cohesive energies of 22 transition metals missed by 0.4 eV per atom on average, and a compound carries its elements' errors in proportion.", "The states at the Fermi level are averaged over about 0.1 eV.", "The formation energy is relative to bcc Na, fcc Ir and solid Br₂.", "Our list of phases has no other structure of this formula, so none was compared.", "Its two gaps alone don't show whether spin–orbit coupling has inverted the bands.", "Without a U, r²SCAN+rVV10 can turn an insulating oxide or halide with moments into a metal.", "The magnetic orders were compared without spin–orbit coupling, which is strong on Ir, and can change which is lowest.", "r²SCAN+rVV10 can give a metal moments that are too large, or that the real one lacks, and can choose the wrong order."], "caution": "Some of these results are doubtful; see the notes after them.", "values": {"formation_energy_eV_per_atom": -0.921, "energy_above_hull_meV_per_atom": 50, "cohesive_energy_eV_per_atom": 3.0, "band_gap_eV": 0.0, "states_at_fermi_level_per_eV_per_atom": 0.45, "unenhanced_sommerfeld_coefficient_mJ_per_K2_per_mol_of_atoms": 1.07, "density_g_per_cm3": 4.63, "volume_Å3_per_atom": 28.58, "magnetic_order": "ferromagnetic", "kind_of_order_is_decided_in_this_method": true, "net_moment_μB_per_formula_unit": 1.0, "formation_energy_with_spin_orbit_eV_per_atom": -0.94, "band_gap_with_spin_orbit_eV": 0.22, "dimensions_of_bonding": 2, "is_polar": false, "nearest_neighbours_Å": {"Ir–Br": 2.49, "Na–Br": 2.89}, "neighbours": {"Na": "6 Br at 2.89 Å [NaBr₆ octahedron, angles 76 to 97°]", "Ir": "6 Br at 2.49 Å [IrBr₆ octahedron]", "Br": "1 Ir at 2.49 Å and 2 Na at 2.89 Å"}, "lowest_mixture_of_other_formulas": [{"formula": "IrBr3", "space_group": "C2/m", "share_of_atoms": 0.444, "formation_energy_eV_per_atom": -0.386, "structure_is_from": "the Materials Project"}, {"formula": "NaBr", "space_group": "Fm-3m", "share_of_atoms": 0.444, "formation_energy_eV_per_atom": -1.8, "structure_is_from": "the Materials Project"}, {"formula": "Br2", "share_of_atoms": 0.111}], "energy_above_that_mixture_meV_per_atom": 50}, "structure": {"cell": {"a": 6.972, "c": 6.109}, "sites": [["Na", "2c", "1/3", "2/3", 0], ["Ir", "1a", 0, 0, 0], ["Br", "6k", 0.2888, 0, 0.2393]], "relaxed_in": "r²SCAN+rVV10", "before_relaxation": {"source": "a calculated one, made by putting other elements into a structure from the Materials Project or the Crystallography Open Database and relaxing it with the learned potential PET-OMat", "space_group": "P-31m", "cell": {"a": 7.191, "c": 6.763}, "sites": [["Na", "2c", "1/3", "2/3", 0], ["Ir", "1a", 0, 0, 0], ["Br", "6k", 0.2827, 0, 0.2167]]}}, "notes_on_the_results": {"notes": ["Through its 6 Br, Na shares edges with 3 Na and 3 Ir. Through its 6 Br, Ir shares edges with 6 Na.", "The strongest bonds, judged by their lengths, form layers, and the shortest contact between those is Br–Br at 3.77 Å.", "The Ir ions lie on a symmetry axis and, by a rough count from the net moment, may have their d level partly filled. Uniform strains that split it led to no clearly lower state, but no run started from a Jahn–Teller distortion that alternates from ion to ion. So r²SCAN+rVV10 could have missed a gap that needs such a distortion, or an order of the orbitals or charges.", "Spin–orbit coupling takes its largest spin moment from 0.49 to 0.06 μB.", "The run with the coupling has a gap of 0.22 eV, and the ground state has none without it, where one under 0.05 eV counts as none.", "With spin–orbit coupling, Ir's spin density can point many ways within each atom, and r²SCAN has no unique form for that. The run with it takes the locally collinear form, which follows the spin's direction at each point. The gap and Ir's spin can depend strongly on that choice, and on the code. The projected form, which is our DFT code's default and takes only the spin along one axis, tends to give narrower gaps, and the multicollinear form wider ones. None is known to be the most accurate. We haven't tested this form's energies or densities of states against another code."]}, "run_times": {"relaxation_and_ground_state": ["Our DFT code, r²SCAN+rVV10 single point, 9 runs (9 atoms): from 9 s (96 k-points, light settings) to 22 s (4×4×4 k-mesh, spin-polarised) on 4 vCPUs (Intel Xeon), summing to 2.0 min.", "Our DFT code, r²SCAN+rVV10 single point, 8 runs (spin-polarised, light settings): from 6 s (18 atoms, 48 k-points) to 59 s (36 atoms, 48 k-points) on 16 vCPUs (Intel Xeon), summing to 2.1 min.", "Our DFT code, r²SCAN+rVV10 relaxation, 3 runs (spin-polarised): from 11 s (9 atoms, 150 k-points, 6 steps) to 24 s (18 atoms, 196 k-points, 4 steps) on 16 vCPUs (Intel Xeon), summing to 46 s.", "Our DFT code, r²SCAN+rVV10 single point with band energies, 3 runs (9 atoms, 392 k-points, spin-polarised): from 8 s (bands at 41 k-points) to 17 s (bands at 135 k-points) on 16 vCPUs, summing to 35 s.", "Our DFT code, r²SCAN+rVV10 single point (9 atoms, 96 k-points, with the density of states on a finer mesh, spin-polarised): 29 s on 16 vCPUs (Intel Xeon).", "Our DFT code, r²SCAN+rVV10+SOC single point (9 atoms, 96 k-points, with the density of states on a finer mesh): 3.0 min on 16 vCPUs (Intel Xeon).", "Our DFT code, r²SCAN+rVV10+SOC single point with band energies (9 atoms, 96 k-points, bands at 18 k-points, with a search for the band edges over many further k-points): 36 s on 16 vCPUs (Intel Xeon).", "Together these used 2.2 vCPU-hours."]}}